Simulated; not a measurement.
{"formula": "Sr3AcSb2N", "space_group": "Immm", "property": "effective masses", "method": {"name": "r²SCAN+rVV10 without spin–orbit coupling or phonons, as the bare bands' conductivity masses, averaged over each edge's carriers at 300 K", "program": "The DFT code and BoltzTraP2 26.3.1"}, "notes": ["A carrier's mass is the harmonic mean over directions.", "The distance to the next band is the least at one k-point, among the states within 0.1 eV of the edge.", "Spin–orbit coupling on its heavy atoms can change the masses markedly.", "Values are capped at 50 mₑ. A heavier mass is only rough, and the interpolation's noise can make it far too light.", "Coordinates of k are in the reciprocal axes of the conventional cell.", "The remaining notes are on the crystal's structure and ground state.", "Without spin–orbit coupling, a narrow gap in r²SCAN+rVV10 of a compound of Sb, Te, Hg or Tl can be too wide as well as too narrow."], "caution": "Some of these results are doubtful; see the notes after them.", "structure": {"cell": {"a": 5.106, "b": 5.108, "c": 17.133}, "sites": [["Sr", "2a", 0, 0, 0], ["Sr", "4j", 0.5, 0, 0.3334], ["Ac", "2c", 0.5, 0.5, 0], ["Sb", "4j", 0.5, 0, 0.1385], ["N", "2d", 0.5, 0, 0.5]], "relaxed_in": "r²SCAN+rVV10", "starting_structure": "a calculated one from the Alexandria database"}, "values": {"electron_mass_mₑ": 0.26, "electron_masses_by_direction_mₑ": {"along b": 0.11, "along a": 0.67, "along c": 0.69}, "electron_density_of_states_mass_mₑ": 0.35, "effective_density_of_conduction_states_at_300_K_per_cm3": 5.3e+18, "conduction_bottom_at": "zone-boundary point k = (0, 0, 1)", "distance_to_the_next_conduction_band_eV": 0.52, "hole_mass_mₑ": 0.54, "hole_masses_by_direction_mₑ": {"along a": 0.19, "along b": 3.1, "along c": "over 50"}, "hole_density_of_states_mass_mₑ": 1.8, "effective_density_of_valence_states_at_300_K_per_cm3": 6.2e+19, "valence_top_at": "Γ", "distance_to_the_next_valence_band_eV": 0.33}, "ground_state": {"method": "r²SCAN+rVV10", "program": "dft", "energy_above_hull_meV_per_atom": 0, "magnetic_order": "none"}, "notes_on_the_results": {"notes": ["Holes, whose edge lies at Γ: 0.19 mₑ along a, 3.06 along b and 120 along c, with a harmonic mean of 0.54. Their density-of-states mass, with all bands and valleys, is 1.83 mₑ. At the edge's own wavevector, the next band lies 0.40 eV lower. Among the states within 0.1 eV of the edge, that vertical distance falls to about 0.33 eV.", "The gap of these bands, 0.52 eV, is well under HSE06's with spin–orbit coupling, 0.92, so a light band's mass is probably too light."], "on_the_method": {"known_error": "These bands' gap is far from HSE06's, which our tests don't cover, and a light band's mass can then be off by a factor of two or more."}}, "run_times": {"this_property": ["r²SCAN+rVV10 single point with band energies (7 atoms, 96 k-points, bands at 50 k-points): 39 s on 4 vCPUs (Intel Xeon).", "r²SCAN+rVV10 single point with band energies, 5 runs (7 atoms, 96 k-points): from 15 s (bands at 158 k-points) to 21 s (bands at 320 k-points) on 16 vCPUs (AMD EPYC), summing to 92 s.", "BoltzTraP2, band interpolation and Boltzmann transport (7 atoms, 4 bands, 677 irreducible k-points): 23 s on 4 vCPUs (AMD EPYC).", "Together these used 29 vCPU-minutes."]}}